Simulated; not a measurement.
{"formula": "Li2Sr3", "space_group": "P4_2/mnm", "property": "electric field gradients and quadrupole couplings", "method": {"name": "r²SCAN", "program": "dft", "known_error": "In our tests on 74 crystals, 83 quadrupole couplings of various elements lay typically 10% from the measured ones, and within 25% four times in five, though small ones can be far off."}, "notes": ["The gradients are for atoms at rest. Vzz is the tensor's principal value of largest size. A coupling is the size of eQVzz/h, for the isotope's tabulated quadrupole moment Q (Stone, IAEA, INDC(NDS)-0833, 2021). A site's number counts its element's sites in the structure's order."], "caution": "Some of these results are doubtful; see the notes after them.", "values": {"sites": {"Li": {"Vzz_1e21_V_per_m2": 0.01}, "Sr1": {"Vzz_1e21_V_per_m2": 0.55, "asymmetry": 0.0, "isotope": "87Sr", "quadrupole_coupling_size_MHz": 4.02, "highest_NQR_line_MHz": 0.671}, "Sr2": {"Vzz_1e21_V_per_m2": -0.75, "asymmetry": 0.84, "isotope": "87Sr", "quadrupole_coupling_size_MHz": 5.52, "highest_NQR_line_MHz": 0.864}, "Sr3": {"Vzz_1e21_V_per_m2": -2.26, "asymmetry": 0.64, "isotope": "87Sr", "quadrupole_coupling_size_MHz": 16.7, "highest_NQR_line_MHz": 2.68}}}, "structure": {"cell": {"a": 9.83, "c": 8.804}, "sites": [["Li", "8j", 0.1137, 0.1137, 0.1818], ["Sr", "4d", 0, 0.5, 0.25], ["Sr", "4f", 0.3506, 0.3506, 0], ["Sr", "4g", 0.2105, 0.7895, 0]], "relaxed_in": "r²SCAN", "starting_structure": "a measured one from the Crystallography Open Database"}, "ground_state": {"method": "r²SCAN", "program": "dft", "energy_above_hull_meV_per_atom": 0, "magnetic_order": "none"}, "notes_on_the_results": {"notes": ["At Sr1, Sr2 and Sr3, a coarser mesh of k-points may change the gradient by up to a quarter, or by 0.04 × 10²¹ V/m² where it is small.", "At Li the asymmetry comes out as 0.31, with Vzz at 16° to its shortest bond (to Li), and 7Li's coupling and highest NQR line as 0.012 and 0.006 MHz. Only Vzz is given as a value, and it shows only that the gradient is near zero, since in a metal so small a one may be mostly the k-mesh's noise.", "Where the asymmetry is near 1, Vzz's sign and axis say little."]}, "run_times": {"this_property": ["r²SCAN single point with electric field gradients, 2 runs (20 atoms): 10 s (108 k-points) and 16 s (250 k-points) on 16 vCPUs (AMD EPYC)."]}}